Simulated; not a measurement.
{"formula": "LaCr2P2", "space_group": "I4/mmm", "property": "magnetocrystalline anisotropy and orbital moments", "method": {"name": "r²SCAN with spin–orbit coupling, in the projected form, by second variation, summed by tetrahedra", "program": "dft", "known_error": "On 20 ferromagnetic metals in our tests, given their measured structures and orders, it had the measured easy direction for 16 and the anisotropy constant within a factor of two for 10, but another order can reverse its sign. r²SCAN has no unique form for spins that can tilt. On 60 random magnets with small cells, in the DFT code but with smearing, older PAW data and coarser k-meshes, the spin–orbit part in its multicollinear form, which we trust less, differed from the projected form's by a median of 21%, and had the other sign for 6. In the projected form, second variation came within 10% of self-consistent runs for 56 of the 58 of those that had both."}, "notes": ["These values belong to the calculated collinear order, which may well not be the real one, and another order would have others.", "In the calculated order, spins are opposed in all of the Cr–Cr pairs at 2.78 Å and in none at 3.93 Å. The real crystal's pattern can be another.", "The anisotropy is for 0 K, and includes the dipolar energy. We haven't tested the orbital moments against measurements.", "The remaining notes are on the crystal's structure and ground state.", "r²SCAN puts the magnetic metals Cr, Fe and Co too low in energy beside many of their compounds, so one that has been made can seem unstable, most of all where that element is among its competing phases.", "r²SCAN can give a metal moments that are too large, or that the real one lacks, and can choose the wrong order.", "r²SCAN's large moments on Cr made several metals' volumes over 5% too large in our tests."], "values": {"anisotropy_constant_MJ_per_m3": 0.52, "anisotropy_energy_meV_per_magnetic_atom": 0.15, "easy_axis": "c", "direction_is_clear_of_the_k_point_error": true, "orbital_moments_μB": {"spins along c": {"Cr": -0.015}, "spins along a": {"Cr": -0.014}}}, "structure": {"cell": {"a": 3.928, "c": 11.724}, "sites": [["La", "2a", 0, 0, 0], ["Cr", "4d", 0, 0.5, 0.25], ["P", "4e", 0, 0, 0.3673]], "relaxed_in": "r²SCAN", "starting_structure": "a calculated one from the Alexandria database"}, "ground_state": {"method": "r²SCAN", "program": "dft", "energy_above_hull_meV_per_atom": 20, "magnetic_order": "antiferromagnetic"}, "notes_on_the_results": {"notes": ["Spin–orbit coupling is added to the collinear state by second variation. In r²SCAN the spin moments within atomic spheres are Cr ±2.79 μB.", "The easy axis is c. Spins at right angles to it, along a, cost 0.147 meV per magnetic atom more, so K = 0.52 MJ/m³, to within about 0.01 from the k-points and how they are summed.", "In meV per magnetic atom, the energy along a less that along c is made of +0.099 from spin–orbit coupling in second variation with smearing, +0.003 from removing the smearing and +0.046 from the dipolar fields between the atoms (without a sample's shape). Half the change in each element's spin–orbit energy is La +0.061, Cr +0.033, P +0.002. That splits what two elements cause together equally between them, and would add up to the first part if second order were exact.", "Orbital moments are means over a site's atoms, projected on orthogonalised (Löwdin) atomic orbitals, in second variation, and positive where parallel to the atom's spin.", "The dipolar part is summed over the spin density of the run without spin–orbit coupling. It leaves out each atom's field on itself, taking an atom to be all the points that lie nearest to it. With touching spheres as the atoms, it would be +0.049 meV per magnetic atom, in place of +0.046.", "In its projected form, r²SCAN sees the spin density only along the direction that is being tested, so a tilt of the spins away from that direction has no exchange field.", "The finest k-mesh has 1,600 points. The directions' energies are summed on it by tetrahedra, which have no smearing but converge more slowly with the k-mesh. The density, the spin and orbital moments and the elements' shares have a Gaussian smearing of 0.1 eV. The PAW data and the cutoff, of 528 eV, are the defaults of the DFT code."]}, "run_times": {"this_property": ["r²SCAN single point (10 atoms, 200 k-points, spin-polarised): 16 s on 4 vCPUs (Intel Xeon).", "NumPy and SciPy, dipolar sum over the spin density: 5 s on 4 vCPUs (Intel Xeon).", "r²SCAN single point with force-theorem magnetic anisotropy, continued from the converged state (10 atoms, 200 k-points, 1,600-point k-mesh for the non-self-consistent bands, spin-polarised): 3.0 min on 4 vCPUs (Intel Xeon).", "Together these used 14 vCPU-minutes."]}}